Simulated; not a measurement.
{"formula": "ZnMnCr4Se8", "space_group": "F-43m", "property": "piezoelectric response", "method": {"name": "r²SCAN, from the Berry phases and stresses of strained cells, the Born charges and the vibrations at Γ, at 0 K, with those charges from Berry phases, and with the electronic permittivity in HSE06, in its magnetic order", "program": "dft", "known_error": "In our tests of r²SCAN on three crystals like wurtzite, d₃₃ was 2 to 20% from the measured one, and a soft crystal's coefficients, or those whose electrons' and atoms' parts largely cancel, can be much further off; none of those tests was on a magnet."}, "notes": ["Perturbation theory here doesn't take r²SCAN with spin, so the electronic permittivity, on which k² and g rest in part, is HSE06's. In our tests HSE06's electronic permittivity was 5% below the measured one in MnO, and 7 to 25% below PBEsol+U's in four oxides.", "The coefficients are the independent ones of one domain, in Voigt's notation, with x along a and y in the plane of a and b. e is for a held strain, and d for a free crystal. Both change sign in the inverted crystal.", "The remaining notes are on the crystal's structure and ground state.", "r²SCAN can choose the wrong magnetic order, or give one to a crystal that really has none."], "caution": "Some of these results are doubtful; see the notes after them.", "structure": {"cell": {"a": 10.598}, "sites": [["Zn", "4a", 0, 0, 0], ["Mn", "4c", 0.25, 0.25, 0.25], ["Cr", "16e", 0.6251, 0.6251, 0.6251], ["Se", "16e", 0.3857, 0.3857, 0.3857], ["Se", "16e", 0.8656, 0.8656, 0.8656]], "relaxed_in": "r²SCAN", "starting_structure": "a guess, made by putting other elements into another crystal's structure, and relaxing or resizing it with learned potentials"}, "values": {"largest_longitudinal_e_C_per_m2": 0.04, "largest_longitudinal_d_pC_per_N": 0.4, "largest_shear_d_pC_per_N": 0.8, "size_of_hydrostatic_d_pC_per_N": 0.0, "largest_longitudinal_g_mV_m_per_N": 4.6, "largest_thickness_coupling_k2_percent": 0.0, "largest_shear_thickness_coupling_k2_percent": 0.0, "largest_clamped_film_e31f_C_per_m2": 0.03, "largest_harvesting_figure_GPa": 0.01, "e_C_per_m2": {"e14": 0.03}, "d_pC_per_N": {"d14": 0.8}, "elastic_constants_GPa": {"C11": 109, "C12": 60.4, "C44": 40.3}}, "ground_state": {"method": "r²SCAN", "program": "dft", "energy_above_hull_meV_per_atom": 0, "magnetic_order": "ferromagnetic"}, "notes_on_the_results": {"notes": ["The longitudinal e is largest in size along [111], at +0.04 C/m². Of that, −0.01 comes from the electrons with the atoms held, and +0.05 from the atoms' shifts, to which the vibration at 263 cm⁻¹ (74% Cr and 23% Se, by kinetic energy) gives +0.03.", "A plate's most nearly longitudinal thickness vibration has a coupling k² of under 0.1%, however the plate is cut. A shear thickness vibration's k² is under 0.1% in any cut.", "In a film that its substrate holds in the plane, the transverse coefficient e₃₁,f, which is the charge on its faces for a stretch in the plane, is up to 0.03 C/m² in size, with the film's normal along (x, y, z) = (0.53, 0.53, 0.66). The harvesting figure e₃₁,f²/ε is under 0.1 GPa.", "In size, the largest longitudinal d is 0.4 pC/N, along [111]. The largest voltage coefficient g of a plate with electrodes on its faces, which is d over the free crystal's permittivity, both along its normal, is 4.6 mV m/N, along [111]. The largest shear coefficient of any cut is 0.8 pC/N in size, with the field along [001], and the shear in the plane normal to the field. The crystal isn't polar, so an equal pressure on all sides gives no polarisation.", "No total e here reaches 0.1 C/m², and two programs' values can differ by 0.02 C/m², so e and the figures that follow from it are rough.", "For comparison, the crystal was relaxed again and calculated wholly in PBEsol, with a U of 2.8 eV on Cr and 3.9 eV on Mn. Its volume there is 0.6% smaller. Its gap on the k-mesh is then 0.25 eV. That gives a largest longitudinal e of 0.06 C/m² and d of 0.9 pC/N. That relaxation, and any run in PBEsol with phonons or Berry phases, count in this record's times, but not in its values.", "The remaining notes are on the crystal's structure and ground state.", "The gap depends on the magnetic order: on the k-points of the final runs in r²SCAN, an order with opposed spins at +9.5 meV per Mn or Cr atom has a gap about 0.4 eV wider than the given order's.", "Without a U, the gap in r²SCAN of a compound with moments on an open d shell can be several times too narrow."]}, "run_times": {"this_property": ["r²SCAN finite-difference Γ-point phonons with their ground state (14 atoms, 5×5×5 k-mesh, spin-polarised): 1.9 min on 16 vCPUs (AMD EPYC).", "r²SCAN single point with Berry-phase polarisation, 2 runs (14 atoms, 5×5×5 k-mesh, spin-polarised): 33 to 44 s each on 4 vCPUs (Intel Xeon).", "r²SCAN single point with Berry-phase polarisation, 10 runs (14 atoms, 5×5×5 k-mesh, spin-polarised): 19 to 32 s each on 16 vCPUs (AMD EPYC), summing to 4.3 min.", "HSE06 single point (14 atoms, 3×3×3 k-mesh, spin-polarised): 36 s on 16 vCPUs (AMD EPYC).", "HSE06 DFPT permittivity and Born charges with their ground state (14 atoms, 3×3×3 k-mesh, 6×6×6 k-mesh for the field's response in a reduced basis, 2×2×2 k-mesh for the exact exchange in that response, spin-polarised): 17 min on 32 vCPUs (AMD EPYC).", "PBEsol+U single point, 14 runs (14 atoms, spin-polarised): from 5 s (16 k-points, light settings) to 21 s (3×3×3 k-mesh) on 4 vCPUs (AMD EPYC), summing to 3.1 min.", "PBEsol+U search for the lowest filling of the orbitals, 2 runs (14 atoms, 2×2×2 k-mesh, spin-polarised, light settings): 5 to 11 s each on 4 vCPUs (AMD EPYC).", "PBEsol+U relaxation (14 atoms, 4×4×4 k-mesh, spin-polarised, 5 steps): 22 s on 4 vCPUs (AMD EPYC).", "PBEsol+U single point with band energies, 3 runs (14 atoms, 5×5×5 k-mesh, spin-polarised): from 15 s (bands at 6 k-points) to 34 s (bands at 33 k-points) on 4 vCPUs (AMD EPYC), summing to 73 s.", "PBEsol+U DFPT Γ-point phonons, permittivity and Born charges with their ground state (14 atoms, 5×5×5 k-mesh, further k-points of its own for the field's response, spin-polarised): 2.3 min on 16 vCPUs (AMD EPYC).", "PBEsol+U single point with Berry-phase polarisation (14 atoms, 6×6×6 k-mesh, spin-polarised): 34 s on 4 vCPUs (Intel Xeon).", "PBEsol+U single point with Berry-phase polarisation, 2 runs (14 atoms, 6×6×6 k-mesh, spin-polarised): 27 to 28 s each on 16 vCPUs (AMD EPYC).", "Together these used 12 vCPU-hours."]}}